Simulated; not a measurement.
{"formula": "CaLa5Au6", "space_group": "Immm", "property": "orbital make-up of the electronic states", "method": {"name": "r²SCAN, with Löwdin's projections of the states", "program": "our DFT code", "known_error": "In our tests on 61 crystals, our DFT code and VASP agreed within 0.05 eV on a centre and 1 point on a share nine times in ten, but another choice of orbitals often changes a share by 10 to 60% of itself, and typically moves a centre by 0.1 eV, or by 0.3 for an early metal's d and 0.7 for a metal's p."}, "notes": ["Our DFT code projects the states on free atoms' orbitals, made orthogonal by Löwdin's method, and our own script averages over energy, so counts and shares are approximate.", "A shell's centre is the mean energy of the middle 80% of its filled states, over all its element's atoms, and its marks are the means around their 10% and 90% points. Its count includes its share of the bonds, so a formally empty shell has one too.", "Energies are from the Fermi level, and states are counted down to −12 eV, or −17 for La 5d. A shell may have gaps between its marks, so its centre is a mean and needn't be a level. Weight in a distant band can pull a mark far out, and the centre too.", "Densities of states are of both spins, and are converged to about 5%, except beside narrow peaks and in dips. Those at the Fermi level are averaged over about 0.1 eV, so beside a steep edge they take in its tail.", "The rest of the states lies in shells that aren't named, such as most elements' outer s, or in no orbital, as between the atoms. Most metals' empty p shells aren't projected on, so their neighbours' counts and shares take in part of that weight.", "The empty d shell of Ca is projected on for the shares, and not for the counts.", "The d shells of Ca and La are wide enough to take in part of the neighbours' states, so their weight in the filled states and at the Fermi level can be too high.", "The f shell of La is empty in the free atom, so its count is mixed in from other states, and its weight in the filled states and at the Fermi level depends much on the projection.", "These states are calculated without spin–orbit coupling, which would split Au 5d."], "values": {"filled_shells": {"La 5d": {"electrons_per_atom": 2.3, "centre_eV": -2.43, "lower_mark_eV": -5.3, "upper_mark_eV": -0.2}, "La 4f": {"electrons_per_atom": 0.2, "centre_eV": -2.18, "lower_mark_eV": -5.1, "upper_mark_eV": -0.1}, "Au 5d": {"electrons_per_atom": 9.6, "centre_eV": -4.83, "lower_mark_eV": -5.3, "upper_mark_eV": -4.1}}, "states_at_the_fermi_level_per_eV_per_atom": 0.76, "mean_states_per_eV_per_atom_in_ranges_from_the_fermi_level": {"−1.5 to 0 eV": 0.56, "−0.3 to 0 eV": 0.78, "0 to 0.3 eV": 0.72, "0 to 1.5 eV": 1.15}, "shares_at_the_fermi_level_percent": {"La 5d": 53, "La 4f": 8, "Au 5d": 6, "Ca 3d": 5, "the rest": 28}, "states_at_the_fermi_level_per_eV_per_atom_of_its_element": {"Ca 3d": 0.43, "La 5d": 0.98, "La 4f": 0.14, "Au 5d": 0.097}}, "structure": {"cell": {"a": 5.315, "b": 7.483, "c": 15.924}, "sites": [["Ca", "2a", 0, 0, 0], ["La", "2d", 0.5, 0, 0.5], ["La", "4i", 0, 0, 0.331], ["La", "4j", 0.5, 0, 0.1599], ["Au", "4h", 0, 0.2414, 0.5], ["Au", "8l", 0, 0.2537, 0.1679]], "relaxed_in": "r²SCAN", "starting_structure": "a calculated one from the Alexandria database"}, "ground_state": {"method": "r²SCAN", "program": "our DFT code", "energy_above_hull_meV_per_atom": 50, "magnetic_order": "none"}, "notes_on_the_results": {"notes": ["Within 1.5 eV of the Fermi level the density of states, per eV and atom and averaged over about 0.1 eV, is highest (2.41) at the upper end of that range. Within 1.5 eV of the Fermi level it is lowest (0.22) at the lower end of that range."]}, "run_times": {"this_property": ["Our DFT code, r²SCAN single point with density of states, 2 runs (12 atoms, 7×7×7 k-mesh, 13×13×13 k-mesh for the density of states): 2.4 min each on 16 vCPUs (Intel Xeon).", "Of these, the runs added for the analysis of the shells (methods run: r²SCAN) used 39 vCPU-minutes.", "Of these, the runs added for the analysis of the Fermi level (methods run: r²SCAN) used 38 vCPU-minutes.", "A calculation may also rest on runs that weren't added for it."]}}